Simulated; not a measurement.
{"formula": "SmNi2As2", "space_group": "P4/nmm", "property": "optical response and colour of a metal", "method": {"name": "r²SCAN", "program": "our DFT code", "known_error": "In our tests on 21 metals, its reflectance near 633 nm missed the measured one by 4 percentage points in the median, but by 19 to 28 in copper, TiN and AuAl₂, and in an earlier test by 38 in VN."}, "notes": ["The spectrum is that of independent particles, without local fields or spin–orbit coupling. The free electrons' damping isn't calculated, but taken as 0.1 eV. The transitions between bands are smeared by 0.1 eV, and their lifetimes, which would smooth peaks and dips, are left out.", "A reflectance is a flat surface's at normal incidence, and the colour is that of its mirror reflection in daylight. They and ε are means over polarisations. The film is free-standing and has that mean ε, and the sunlight is AM1.5G. The sphere is far smaller than the wavelength, and a value for a range is a mean over photon energy.", "The 4f electrons of Sm are held in the core, so every transition from or to them is missing.", "The lowest plasmon is taken as the first energy at which ε₁ rises through zero with an ε₂ under 2, or under 5 if that zero is sharp. The strongest peak of energy loss can lie far higher. Over 8 eV ε₁ often grazes zero, so the plasmon can be many eV wide, and another zero could have counted. Its energy hasn't been tested against measurement.", "The remaining notes are on the crystal's structure and ground state.", "Sm is calculated as trivalent, with its 4f electrons held in the core, so their moment and levels are left out. Its PAW file is pslibrary's, regenerated with an added f projector that was set by agreement with VASP."], "caution": "The crystal's structure or ground state is in some doubt; see the notes after the results.", "structure": {"origin_choice": 2, "cell": {"a": 4.17, "c": 9.323}, "sites": [["Sm", "2c", 0.25, 0.25, 0.2475], ["Ni", "2a", 0.75, 0.25, 0], ["Ni", "2c", 0.25, 0.25, 0.6182], ["As", "2b", 0.75, 0.25, 0.5], ["As", "2c", 0.25, 0.25, 0.8709]], "relaxed_in": "r²SCAN", "starting_structure": "a calculated one from the Materials Project"}, "values": {"unscreened_plasma_energy_of_free_electrons_eV": 3.99, "least_unscreened_plasma_energy_over_polarisations_eV": 3.24, "polarisation_of_plasmon_and_onset": "across c", "lowest_plasmon_eV": 17.84, "interband_onset_eV": null, "reflectance_percent": {"450 nm": 48, "550 nm": 50, "633 nm": 48, "650 nm": 48}, "permittivity_at_633_nm": {"ε1": 2.5, "ε2": 17}, "interband_ε2": {"0.5 eV": 59, "0.75 eV": 50, "1 eV": 34, "1.25 eV": 21, "1.5 eV": 16, "2 eV": 16, "3 eV": 12, "5 eV": 8.5}, "colour_CIELAB": {"L*": 76, "a*": -2, "b*": 1, "C*": 2}, "sunlight_absorbed_by_an_opaque_piece_percent": 45, "daylight_through_a_10_nm_film_percent": 26, "width_of_hyperbolic_range_eV": 0.0, "absorption_of_a_small_sphere_in_water_um2_per_um3": {"400 to 700 nm": 16, "700 to 1350 nm": 7.0}, "mean_interband_ε2_from_800_to_2500_nm": 35}, "ground_state": {"method": "r²SCAN", "program": "our DFT code", "energy_above_hull_meV_per_atom": 6, "magnetic_order_without_4f_moments": "none"}, "notes_on_the_results": {"notes": ["The free electrons' plasma energy is 3.99 eV (4.3 across c and 3.2 along c). The plasmon is given for light polarised across c, where the crystal conducts best. That polarisation's ε₁ first rises through zero at 1.59 eV, but with an ε₂ of 18 that is too damped to count as a plasmon. The lowest zero that is sharp, or has little loss, is the plasmon at 17.84 eV.", "Up to 8 eV, the mean ε₂ of the transitions between bands has local peaks of 12 at 4.4 eV and 9.7 at 6.4 eV. For light polarised across c, the ε₂ of the transitions between bands is already over 1 at 0.3 eV, the lowest energy that is looked at, so no onset is given. A clear window, in which it stays under 1 just above the plasmon, is looked for only where the plasmon lies under 5 eV.", "At 633 nm, depending on the polarisation, it reflects 51% across c and 42% along c, a contrast of 9 points.", "The absorption of a small sphere of it in water has no strong, clear peak between 0.5 and 5 eV, but rises to 57 μm² per μm³ by 5 eV. The sphere's plasmon needs ε₁ near −3.5 and a small ε₂.", "From 2.20 eV to 3.23 eV, ε₁ is negative for one polarisation and positive for another, and that is the widest of several such stretches. But to count as hyperbolic it has to be larger in size than ε₂ in both, and no such range is 0.05 eV wide. Within that stretch it comes nearest at 2.87 eV, where ε is −2.0 + 13i across c and 2.2 + 14i along c.", "The remaining notes are on the crystal's structure and ground state.", "Learned potentials relaxed some other structures of this formula and put them higher, and DFT didn't calculate them, so one may still be lower."]}, "run_times": {"this_property": ["Our DFT code, r²SCAN single point with independent-particle optics (10 atoms, 384 k-points, 79 empty bands): 68 min on 4 vCPUs (AMD EPYC)."]}}